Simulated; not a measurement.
{"formula": "RaCoO2Br", "space_group": "Cmcm", "property": "magnetic ground state among collinear orders", "method": {"name": "r²SCAN+U (U = 2.3 eV on Co)", "program": "dft", "known_error": "On oxides and halides with a U in our tests, it told rightly whether a magnet has a net moment or is an antiferromagnet in 158 of 184, missed measured ordered moments by 0.3 μB on average, and gave an order to 10 of 11 that really have none."}, "notes": ["The moments are spins alone, and a site's is that within a sphere whose radius is about 0.4 of its atom's shortest bond.", "The values with spin–orbit coupling rest on a further run, with no atom moved and the spins started along c. All the others leave it out.", "Nearly all the compounds of Ra from which the hull is built are copies of like elements' compounds, so a missing competing phase is likelier than usual.", "In our tests on oxides, the gap in r²SCAN with a U missed measured ones by 0.5 eV on average, and was about as often too wide as too narrow."], "caution": "Some of these results are doubtful; see the notes after them.", "values": {"magnetic_order": "antiferromagnetic", "kind_of_order_is_decided_in_this_method": true, "net_moment_μB_per_formula_unit": 0.0, "site_moments_μB": {"Co": [1.74, -1.74]}, "with_spin_orbit": {"sizes_of_spin_moments_μB": {"Co": 1.74}}, "without_it_on_the_same_k_points": {"sizes_of_spin_moments_μB": {"Co": 1.74}}, "list_of_orders": [{"order": "spins opposed in all of the Co–Co pairs at 2.72 Å, none at 5.97 Å and all at 7.86 Å", "energy_meV_per_magnetic_atom": -48}, {"order": "spins opposed in all of the Co–Co pairs at 2.72 Å, all at 5.97 Å and half at 7.86 Å", "energy_meV_per_magnetic_atom": -48}, {"order": "the ground state's order (spins opposed in all of the Co–Co pairs at 2.72 Å, none at 5.97 Å and none at 7.86 Å)", "energy_meV_per_magnetic_atom": -48}, {"order": "spins opposed in half of the Co–Co pairs at 2.72 Å, all at 5.97 Å and half at 7.86 Å", "energy_meV_per_magnetic_atom": -25}, {"order": "parallel spins", "energy_meV_per_magnetic_atom": 0}]}, "structure": {"cell": {"a": 5.963, "b": 14.543, "c": 5.428}, "sites": [["Ra", "4c", 0, 0.1206, 0.25], ["Co", "4c", 0, 0.4933, 0.25], ["O", "8e", 0.2934, 0, 0], ["Br", "4c", 0, 0.7401, 0.25]], "relaxed_in": "r²SCAN+U (U = 2.3 eV on Co)", "starting_structure": "a guess, made by putting other elements into another crystal's structure, with its cell estimated from like compounds, by learned potentials and a fit to DFT's volumes"}, "ground_state": {"method": "r²SCAN+U", "program": "dft", "energy_above_hull_meV_per_atom": 13}, "notes_on_the_results": {"notes": ["By their coarse meshes of k-points, the list's energies can be several meV off.", "Spins are opposed in all of the Co–Co pairs at 2.72 Å. The spins form alternating (001) layers, 2.7 Å apart.", "This is the lowest state found from 15 collinear starts. The list's distances and energies, per Co, are from rougher runs with fewer k-points, on the structure relaxed from parallel spins. With the two compared states relaxed and with the full k-points, this state lies 49 meV per Co below parallel spins. The list leaves out further states, from −25 up.", "The electrons with a U may settle in several states, and this is the lowest that a search found in this cell. A run that starts from free atoms' orbitals, with high parallel spins, ends instead in another insulating state. Before DFT's relaxation, which may have begun from a structure that a learned potential had relaxed, that lies 16 meV per atom above the lowest state that a search of the orbitals finds."]}}